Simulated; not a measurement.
{"formula": "ReCO4N3H6", "space_group": "P-1", "property": "band gap", "method": {"name": "HSE06, without phonons or spin–orbit coupling, but for the values that name the coupling", "program": "dft", "known_error": "In our tests on crystals of molecules or rare-gas atoms, HSE06's gap was 2 to 4.6 eV narrower than our G₀W₀'s and 3.8 narrower than one measured band gap, though 0.3 above one edge of absorption."}, "notes": ["The change that spin–orbit coupling makes to the gap is from HSE06 made self-consistent with it.", "Coordinates of k are in the reciprocal axes of the conventional cell."], "values": {"band_gap_eV": 5.02, "gap_type": "indirect, but nearly direct", "valence_top_at": "zone-boundary point k = (0.5, 0.5, 0.5)", "conduction_bottom_at": "zone-boundary point k = (0.5, 0, −0.5)", "least_direct_gap_eV": 5.05, "least_direct_gap_at": "zone-boundary point k = (0.5, 0.5, 0.5)", "band_gap_with_spin_orbit_eV": 5.01, "least_direct_gap_with_spin_orbit_eV": 5.03}, "structure": {"cell": {"a": 4.854, "b": 7.665, "c": 8.421, "alpha": 73.88, "beta": 88.98, "gamma": 80.75}, "sites": [["Re", "2i", 0.0039, 0.2564, 0.1825], ["C", "2i", 0.4508, 0.7528, 0.3225], ["O", "2i", 0.0655, 0.9649, 0.7351], ["O", "2i", 0.1242, 0.6595, 0.0195], ["O", "2i", 0.1394, 0.6067, 0.6946], ["O", "2i", 0.3617, 0.2455, 0.1845], ["N", "2i", 0.2729, 0.6337, 0.3553], ["N", "2i", 0.4509, 0.1921, 0.556], ["N", "2i", 0.467, 0.1816, 0.8314], ["H", "2i", 0.1764, 0.6088, 0.2603], ["H", "2i", 0.1912, 0.6043, 0.4694], ["H", "2i", 0.309, 0.1054, 0.5829], ["H", "2i", 0.3089, 0.1078, 0.8482], ["H", "2i", 0.4832, 0.7622, 0.0798], ["H", "2i", 0.4968, 0.7547, 0.5622]], "relaxed_in": "r²SCAN+rVV10", "starting_structure": "a measured one from the Crystallography Open Database"}, "ground_state": {"method": "r²SCAN+rVV10", "program": "dft", "energy_above_hull_meV_per_atom": 21, "band_gap_eV": 3.99, "band_gap_with_spin_orbit_eV": 3.96, "magnetic_order": "none"}, "run_times": {"this_property": ["HSE06 single point with band energies (30 atoms, 24 k-points, bands at 4 k-points): 17 s on 16 vCPUs (AMD EPYC).", "HSE06 single point (30 atoms, 12 k-points): 12 s on 16 vCPUs (AMD EPYC).", "HSE06+SOC single point (30 atoms, 12 k-points): 45 s on 16 vCPUs (AMD EPYC).", "Together these used 20 vCPU-minutes."]}}